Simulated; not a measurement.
{"material": "amorphous SiO₂/largely crystalline HfO₂ with an oxide layer of 75% Y and 25% Nb", "family": "dipole layers between amorphous silica and largely crystalline hafnia", "design": {"dopant": "Nb", "codopant": "Y", "share": 75}, "added_cations_1e14_per_cm2": {"Nb": 1.81, "Y": 5.44}, "method": "Learned potentials made this structure. NEP89 quenched the two films, and PET-MAD relaxed them, and then, with every mass set to 25 u, melted the middle of the stack at 5000 K, held it at 3200 K for 4.5 ps, cooled it to 1400 K in 9 ps and then to 100 K, and relaxed it. r²SCAN at 500 eV (PAW, Γ point, dipole correction) then relaxed it for up to 12 steps, towards 0.12 eV/Å. Atoms tagged 0 stayed where the potentials put them, and those tagged 2 moved as one body. The undoped stacks' and crystalline oxides' values were calculated beforehand in the DFT code, with the same PAW files. A threshold shift is the vacuum step of a blank, which is the same stack with a layer of HfO₂, less this stack's.", "check_against_measurements": "This method missed its check: for six elements, differences between mean shifts were 0.32 V off, where 0.25 was allowed and predicting no change gives 0.44. That supports a large change's direction, and not its size. The other quantities are unchecked. No measured shift was compared for Nb. Measured with Y alone, in other stacks: −0.14 V for 0.1 nm of its oxide, and −0.22 V for 0.7 nm (Zheng et al., IEEE Transactions on Electron Devices, 2022).", "limits": "There is no silicon channel, gate metal or fixed charge, and the layer was put at the interface by hand. The potentials have no explicit long-range electrostatics. PET-MAD's energies favour large dipoles more than r²SCAN's do, so it probably exaggerates differences between layers. The slab's free faces can set its gap. The melt's height is fixed by an assumed volume for each oxide, which the added thickness mostly repeats.", "note": "This is one small glass. Its step scatters from glass to glass by 0.6 to 1.2 V, depending on the layer, so only the mean of many is a prediction. A state's shares are as the DFT code divides it among the atoms, and another division would give other shares.", "zero_of_the_shifts": "The blank only adds HfO₂ to HfO₂, which should shift nothing, yet its vacuum step lies 0.26 ± 0.05 V from that of the stack with no layer, for an unknown cause. So the zero of these shifts is unsure by about that much, and those from the blank were mostly more negative than the measured ones.", "threshold_shift_of_all_cells_V": {"mean": -0.374, "standard_error": 0.071, "cells": 128, "mean_from_the_stack_with_no_layer": -0.109}, "r2SCAN": {"vacuum_step_hafnia_less_silica_eV": -0.37, "slab_gap_eV": 3.193, "highest_filled_state_shares": {"O": 0.96, "Si": 0.0, "Hf": 0.04, "Y": 0.0, "Nb": 0.0}, "lowest_empty_state_shares": {"O": 0.32, "Si": 0.0, "Hf": 0.03, "Y": 0.01, "Nb": 0.63}, "threshold_shift_V": -1.012, "largest_force_left_eV_per_angstrom": 0.292, "dopants": {"Nb": {"effective_coordination_number": 4.03, "oxygen_bond_angstrom": 1.889, "share_of_its_oxygens_on_Si": 0.11, "share_of_its_oxygens_on_Hf": 0.56}, "Y": {"effective_coordination_number": 5.31, "oxygen_bond_angstrom": 2.273, "share_of_its_oxygens_on_Si": 0.28, "share_of_its_oxygens_on_Hf": 0.64}}, "Si_O_Si_bridges": 44, "oxygens_on_one_Si": 8, "O_O_bonds": 0}, "structure_from_the_learned_potentials": {"cell_angstrom": [10.5, 10.5, 30.0], "elements": "O O O O O O O O Si O Si O O O Si O Si O O Si O Si O O Si Si Si O O O Si O O O Si O Si O O O Si O O O O O O O O Si Si Si Si O Si O O O O Si O O Si O Si O Si O O O Si Si Hf O O Hf Hf O O O O Hf O O O O O Hf O Hf O O O O Hf O O Hf O Hf O Hf O O O O O O Hf O O O O Hf Hf Hf O Hf O O Hf O O O Hf O Hf O O O Hf Hf O O Hf O Hf O O O Hf O Hf O Y O O Nb Y O Nb O Y O O Y O O O O O O Y O Y O", "tags": "0010101011011011001010000001111001010101011010001010001011110011101010112121222212122121111211212112121222112222121121221121221221221121111212111111111111111111111111", "positions_angstrom": [[5.346, 7.885, 5.78], [6.791, 5.822, 6.181], [8.315, 1.224, 15.963], [0.037, 2.566, 6.996], [6.219, 6.336, 12.256], [3.437, 4.273, 8.415], [8.734, 5.434, 12.362], [1.665, 0.792, 6.028], [3.524, 8.928, 11.369], [7.554, 1.921, 10.743], [1.586, 2.216, 6.79], [7.273, 4.994, 10.196], [9.94, 7.957, 10.914], [2.336, 8.826, 7.526], [7.386, 0.553, 9.818], [1.94, 3.186, 10.507], [7.77, 0.373, 6.629], [4.191, 5.452, 6.157], [5.32, 1.653, 12.199], [1.474, 7.513, 8.003], [5.843, 0.139, 10.172], [8.383, 5.905, 6.45], [7.542, 0.557, 8.224], [5.347, 9.317, 7.977], [9.937, 8.491, 6.24], [5.214, 8.133, 9.091], [2.143, 9.734, 6.165], [2.649, 3.191, 13.194], [4.817, 8.526, 12.299], [3.846, 8.342, 9.906], [8.963, 9.079, 11.571], [5.153, 6.782, 8.176], [8.458, 3.424, 8.316], [1.268, 1.269, 12.502], [2.932, 2.97, 9.23], [3.471, 0.055, 11.306], [5.375, 6.476, 6.579], [7.595, 8.55, 12.329], [8.534, 5.994, 8.075], [2.076, 8.372, 11.822], [9.028, 3.075, 6.818], [7.578, 1.69, 13.491], [9.872, 4.831, 10.074], [8.937, 9.77, 6.33], [0.841, 6.05, 11.886], [9.098, 7.178, 5.704], [3.725, 9.862, 5.724], [1.899, 6.135, 7.223], [8.472, 10.005, 10.339], [8.52, 4.809, 9.186], [6.235, 7.882, 11.794], [2.922, 4.879, 6.984], [5.168, 9.394, 6.348], [10.449, 7.977, 7.695], [0.785, 9.672, 16.435], [0.84, 8.941, 5.461], [6.383, 7.946, 10.172], [0.102, 3.582, 12.309], [9.813, 9.82, 12.651], [1.533, 2.83, 12.048], [6.382, 10.398, 5.915], [2.355, 1.893, 8.177], [0.967, 7.439, 11.051], [4.237, 2.232, 9.872], [6.838, 2.244, 12.188], [8.192, 1.866, 6.121], [4.675, 1.038, 10.85], [2.261, 3.598, 6.192], [1.535, 7.168, 9.569], [8.988, 4.465, 5.966], [10.136, 4.995, 11.669], [7.223, 5.169, 11.81], [3.993, 2.452, 24.114], [9.315, 4.296, 20.555], [2.704, 4.205, 24.484], [2.387, 1.483, 14.208], [1.327, 4.204, 23.014], [0.205, 9.454, 22.717], [7.985, 5.947, 22.523], [7.979, 9.449, 22.523], [0.728, 4.267, 17.249], [3.989, 9.452, 24.114], [3.889, 10.0, 18.32], [5.458, 5.953, 22.716], [5.143, 7.702, 24.535], [5.373, 3.76, 16.601], [2.731, 9.452, 22.531], [5.313, 4.11, 18.497], [4.113, 4.288, 20.35], [0.37, 4.192, 19.285], [6.772, 2.46, 18.845], [7.949, 7.701, 24.475], [6.78, 0.713, 20.823], [4.061, 7.781, 20.076], [1.326, 7.705, 23.016], [9.55, 2.503, 18.812], [2.698, 0.702, 24.485], [2.976, 9.473, 20.458], [1.386, 9.515, 19.283], [3.995, 5.952, 24.112], [1.609, 7.67, 20.915], [6.578, 4.204, 23.009], [4.223, 2.327, 18.73], [10.39, 7.705, 24.539], [5.145, 4.203, 24.536], [2.701, 7.705, 24.487], [1.508, 2.465, 19.136], [1.639, 4.291, 20.876], [9.238, 9.452, 24.106], [2.735, 5.956, 22.53], [0.207, 2.454, 22.718], [5.454, 9.454, 22.719], [6.848, 4.193, 20.908], [9.24, 2.453, 24.107], [5.556, 0.8, 19.123], [0.307, 0.767, 19.368], [5.141, 0.703, 24.538], [3.043, 2.48, 20.423], [7.948, 0.705, 24.471], [10.388, 0.703, 24.535], [0.268, 7.827, 19.294], [6.705, 9.49, 18.822], [7.951, 4.205, 24.484], [6.809, 7.65, 20.807], [6.571, 0.704, 23.006], [7.982, 2.461, 22.523], [8.056, 9.377, 20.402], [0.21, 5.955, 22.723], [10.392, 4.202, 24.537], [1.636, 0.766, 20.956], [1.324, 0.704, 23.014], [9.239, 5.951, 24.109], [4.698, 8.425, 16.233], [8.266, 4.216, 16.285], [6.574, 7.704, 23.005], [9.352, 9.372, 18.712], [3.029, 6.0, 20.316], [6.719, 5.693, 18.712], [4.147, 0.645, 20.628], [2.733, 2.45, 22.532], [7.967, 5.915, 20.386], [5.455, 2.454, 22.718], [8.105, 2.53, 20.392], [1.435, 6.082, 18.969], [9.893, 2.62, 16.649], [10.164, 6.319, 15.844], [2.205, 10.087, 15.624], [8.672, 5.973, 16.787], [6.338, 2.213, 15.555], [3.95, 5.812, 18.203], [4.131, 10.108, 16.455], [4.224, 1.089, 15.042], [8.075, 9.706, 16.917], [6.643, 3.824, 12.455], [9.244, 0.682, 20.612], [1.746, 6.052, 16.797], [1.072, 8.205, 17.158], [5.87, 0.461, 16.898], [9.309, 7.664, 20.629], [9.402, 6.063, 18.592], [9.952, 9.59, 15.517], [0.715, 1.974, 15.037], [9.575, 0.823, 13.987], [7.526, 7.509, 16.711], [5.512, 7.514, 18.341], [0.475, 0.522, 17.338]]}, "structure_after_r2SCAN": {"cell_angstrom": [10.5, 10.5, 30.0], "elements": "O O O O O O O O Si O Si O O O Si O Si O O Si O Si O O Si Si Si O O O Si O O O Si O Si O O O Si O O O O O O O O Si Si Si Si O Si O O O O Si O O Si O Si O Si O O O Si Si Hf O O Hf Hf O O O O Hf O O O O O Hf O Hf O O O O Hf O O Hf O Hf O Hf O O O O O O Hf O O O O Hf Hf Hf O Hf O O Hf O O O Hf O Hf O O O Hf Hf O O Hf O Hf O O O Hf O Hf O Y O O Nb Y O Nb O Y O O Y O O O O O O Y O Y O", "tags": "0010101011011011001010000001111001010101011010001010001011110011101010112121222212122121111211212112121222112222121121221121221221221121111212111111111111111111111111", "positions_angstrom": [[5.346, 7.885, 5.78], [6.791, 5.822, 6.181], [9.102, 2.458, 15.832], [0.037, 2.566, 6.996], [6.37, 6.474, 12.27], [3.437, 4.273, 8.415], [8.722, 5.291, 12.386], [1.665, 0.792, 6.028], [3.615, 8.937, 11.396], [7.52, 2.008, 10.775], [1.586, 2.216, 6.79], [7.273, 5.023, 10.186], [10.114, 8.322, 11.222], [2.336, 8.826, 7.526], [7.412, 0.638, 9.83], [1.84, 3.257, 10.378], [7.77, 0.373, 6.629], [4.191, 5.452, 6.157], [5.377, 1.602, 12.282], [1.474, 7.513, 8.003], [5.871, 0.202, 10.161], [8.383, 5.905, 6.45], [7.542, 0.557, 8.224], [5.347, 9.317, 7.977], [9.937, 8.491, 6.24], [5.214, 8.133, 9.091], [2.143, 9.734, 6.165], [3.02, 3.797, 12.748], [4.944, 8.622, 12.294], [3.868, 8.297, 9.936], [9.052, 9.453, 11.723], [5.153, 6.782, 8.176], [8.458, 3.424, 8.316], [1.776, 1.645, 12.74], [2.932, 2.97, 9.23], [3.502, 0.046, 11.253], [5.375, 6.476, 6.579], [7.69, 8.744, 12.34], [8.534, 5.994, 8.075], [2.226, 8.308, 11.919], [9.028, 3.075, 6.818], [7.8, 2.081, 13.521], [9.868, 4.832, 10.077], [8.937, 9.77, 6.33], [0.773, 6.122, 11.88], [9.098, 7.178, 5.704], [3.725, 9.862, 5.724], [1.899, 6.135, 7.223], [8.551, 10.145, 10.342], [8.52, 4.809, 9.186], [6.375, 8.016, 11.78], [2.922, 4.879, 6.984], [5.168, 9.394, 6.348], [10.449, 7.977, 7.695], [1.565, 10.863, 16.448], [0.84, 8.941, 5.461], [6.429, 8.016, 10.148], [0.237, 3.627, 12.32], [9.683, 10.452, 12.742], [1.786, 3.1, 11.985], [6.382, 10.398, 5.915], [2.355, 1.893, 8.177], [1.012, 7.548, 11.129], [4.204, 2.278, 9.975], [6.86, 2.329, 12.263], [8.192, 1.866, 6.121], [4.709, 1.055, 10.895], [2.261, 3.598, 6.192], [1.469, 7.263, 9.6], [8.988, 4.465, 5.966], [10.141, 5.002, 11.663], [7.198, 5.196, 11.796], [4.934, 3.717, 24.123], [10.259, 5.536, 20.551], [3.644, 5.47, 24.493], [3.064, 2.423, 14.247], [2.268, 5.468, 23.023], [1.146, 10.719, 22.726], [8.926, 7.212, 22.532], [8.92, 10.714, 22.532], [1.564, 5.496, 17.195], [4.93, 10.717, 24.124], [4.685, 11.301, 18.388], [6.399, 7.218, 22.725], [6.084, 8.967, 24.544], [6.239, 4.982, 16.629], [3.672, 10.717, 22.54], [6.235, 5.358, 18.526], [5.042, 5.532, 20.393], [1.289, 5.427, 19.254], [7.695, 3.691, 18.862], [8.89, 8.966, 24.484], [7.712, 1.978, 20.843], [4.969, 9.058, 20.116], [2.267, 8.97, 23.025], [10.457, 3.752, 18.786], [3.639, 1.967, 24.495], [3.868, 10.737, 20.472], [2.248, 10.771, 19.313], [4.936, 7.217, 24.121], [2.535, 8.907, 20.915], [7.519, 5.468, 23.018], [5.141, 3.587, 18.762], [11.331, 8.97, 24.548], [6.086, 5.467, 24.546], [3.642, 8.97, 24.496], [2.438, 3.717, 19.097], [2.559, 5.544, 20.861], [10.179, 10.717, 24.116], [3.676, 7.221, 22.54], [1.148, 3.719, 22.727], [6.395, 10.719, 22.728], [7.786, 5.457, 20.904], [10.18, 3.718, 24.116], [6.456, 2.067, 19.178], [1.225, 2.044, 19.36], [6.082, 1.968, 24.548], [3.953, 3.744, 20.439], [8.889, 1.97, 24.481], [11.329, 1.968, 24.545], [1.164, 9.063, 19.336], [7.57, 10.779, 18.845], [8.892, 5.47, 24.494], [7.724, 8.887, 20.756], [7.512, 1.969, 23.016], [8.922, 3.726, 22.533], [8.965, 10.631, 20.407], [1.151, 7.22, 22.732], [11.333, 5.466, 24.547], [2.553, 2.047, 20.952], [2.265, 1.968, 23.023], [10.18, 7.216, 24.119], [5.495, 9.67, 16.342], [9.117, 5.502, 16.312], [7.514, 8.969, 23.015], [10.191, 10.557, 18.708], [3.953, 7.248, 20.308], [7.719, 6.908, 18.671], [5.069, 1.904, 20.676], [3.674, 3.715, 22.541], [8.92, 7.162, 20.403], [6.396, 3.719, 22.727], [9.034, 3.784, 20.396], [2.355, 7.32, 18.938], [10.682, 3.84, 16.574], [10.926, 7.616, 15.898], [2.99, 11.209, 15.629], [9.459, 7.233, 16.879], [7.047, 3.385, 15.528], [4.938, 7.063, 18.32], [4.938, 11.35, 16.55], [4.899, 2.387, 15.165], [8.883, 10.944, 16.942], [6.466, 3.914, 12.42], [10.173, 1.932, 20.597], [2.476, 7.328, 16.746], [1.878, 9.438, 17.207], [6.688, 1.681, 16.904], [10.234, 8.931, 20.697], [10.324, 7.336, 18.633], [10.747, 10.735, 15.515], [1.432, 3.082, 14.972], [10.113, 1.666, 13.867], [8.33, 8.784, 16.766], [6.453, 8.744, 18.432], [1.262, 1.722, 17.32]]}, "run_times": ["melt and quench of 2 cells with the learned potential PET-MAD, 64 runs (166 atoms): 2,129 to 5,341 s each on 4 vCPUs (AMD EPYC, Intel Xeon).", "r²SCAN relaxation, 128 runs (166 atoms): 112 to 781 s each on 16 vCPUs (AMD EPYC, Intel Xeon).", "HSE06 single point, 4 runs (166 atoms): 390 to 720 s each on 16 vCPUs (AMD EPYC, Intel Xeon)."]}